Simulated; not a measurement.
{"formula": "CaMgSiO4", "space_group": "Pnma", "property": "relaxed structure and formation energy", "method": {"name": "r²SCAN", "program": "dft", "known_error": "On oxides and halides in our tests, it missed measured formation enthalpies by 0.07 eV per atom and volumes by 1% on average. Its competing phases and elements may have used any of our builds. Put on one zero, their energies agreed within 0.13 meV per atom in nine of ten, but about one magnetic run in fifty ended in another state."}, "notes": ["A learned potential took the relaxation's first steps, and DFT finished it. No distortion of lower symmetry was looked for, except any that an order of spins or orbitals brings, so the crystal may be unstable against one.", "The hull is built from a list of measured and predicted phases of these elements, in the same method. Most of those were relaxed by a learned potential and then loosely by DFT, which in a few left the potential's cell as it was.", "A label such as O1 counts that element's sites, in the structure's order.", "A crystal with this formula and space group has been made, but this one began from another, predicted structure, and needn't have the same arrangement of atoms.", "The formation energy is relative to fcc Ca, hcp Mg, diamond Si and O₂ molecules.", "The relaxed crystal is itself among the listed phases, one from the Materials Project.", "The gap in r²SCAN is typically 20 to 30% too narrow, by our tests."], "caution": "Some of these results are doubtful; see the notes after them.", "structure": {"cell": {"a": 9.054, "b": 6.77, "c": 5.167}, "sites": [["Ca", "4c", 0.1449, 0.25, 0.475], ["Mg", "4a", 0, 0, 0], ["Si", "4c", 0.3192, 0.25, 0.9676], ["O", "4c", 0.1384, 0.25, 0.9432], ["O", "4c", 0.3801, 0.25, 0.2664], ["O", "8d", 0.1188, 0.5591, 0.3132]], "relaxed_in": "r²SCAN", "before_relaxation": {"source": "a calculated one from the Alexandria database", "space_group": "Pnma", "cell": {"a": 9.168, "b": 6.838, "c": 5.224}, "sites": [["Ca", "4c", 0.1467, 0.25, 0.4736], ["Mg", "4a", 0, 0, 0], ["Si", "4c", 0.3201, 0.25, 0.9667], ["O", "4c", 0.1394, 0.25, 0.9413], ["O", "4c", 0.38, 0.25, 0.2659], ["O", "8d", 0.1184, 0.5587, 0.3129]]}}, "values": {"formation_energy_eV_per_atom": -3.172, "energy_above_hull_meV_per_atom": 45, "cohesive_energy_eV_per_atom": 6.0, "band_gap_eV": 5.68, "gap_is_direct": true, "least_direct_gap_eV": 5.68, "density_g_per_cm3": 3.28, "volume_Å3_per_atom": 11.31, "magnetic_order": "none", "dimensions_of_bonding": 3, "is_polar": false, "nearest_neighbours_Å": {"Si–O": 1.62, "Mg–O": 1.98, "Ca–O": 2.27}, "neighbours": {"Ca": "10 O at 2.27 to 3.05 Å and 3 Si (1 at 2.96, 1 at 2.99 and 1 at 3.06 Å)", "Mg": "6 O (2 at 1.98, 2 at 2.13 and 2 at 2.35 Å) [MgO₆ octahedron, uneven bonds, angles 77 to 103°]", "Si": "4 O (2 at 1.62 and 2 at 1.64 Å) [SiO₄ tetrahedron, angles 106 to 114°]", "O1": "1 Si at 1.64 Å, 2 Mg at 2.13 Å and 2 Ca at 2.42 and 2.75 Å", "O2": "1 Si at 1.64 Å, 2 Mg at 2.35 Å and 2 Ca at 2.39 and 2.70 Å", "O3": "1 Si at 1.62 Å, 1 Mg at 1.98 Å and 3 Ca (1 at 2.27, 1 at 2.93 and 1 at 3.05 Å)"}, "shortest_distances_of_other_pairs_Å": {"Ca–Mg": 3.26, "Mg–Si": 3.35, "Mg–Mg": 3.39}, "lowest_mixture_of_other_formulas": [{"formula": "Ca2SiO4", "space_group": "Pnma", "share_of_atoms": 0.5, "formation_energy_eV_per_atom": -3.327, "structure_is_from": "the Materials Project"}, {"formula": "Mg2SiO4", "space_group": "Pnma", "share_of_atoms": 0.5, "formation_energy_eV_per_atom": -3.079, "structure_is_from": "the Materials Project"}], "energy_above_that_mixture_meV_per_atom": 31}, "measured": ["Measured: density 3.2 g/cm³ (monticellite, natural mineral, specific gravity).", "Measured: density 3.116 g/cm³ (monticellite (olivine), single crystal, 298 K).", "Measured: density 3.046 g/cm³ (monticellite, 298 K).", "Measured: formation enthalpy -528.7 kcal/mol (monticellite, single crystal, 298 K).", "Measured: formation enthalpy -2262.7 kJ/mol (monticellite, 298.15 K).", "Measured: volume 12.20 Å³/atom (diffraction).", "Measured: volume 12.24 Å³/atom (diffraction)."], "notes_on_the_results": {"notes": ["In a separate calculation of its elastic constants at 0 K, a strain lowered the structure's energy, so it came out mechanically unstable. These values are for it undistorted.", "Through its 10 O, Ca shares faces with 2 Mg and 2 Si, edges with 4 Ca, 4 Mg and 1 Si, and corners with 8 Ca and 2 Si. Through its 6 O, Mg shares faces with 2 Ca, edges with 4 Ca and 2 Mg, and corners with 6 Si. Through its 4 O, Si shares faces with 2 Ca, an edge with 1 Ca, and corners with 2 Ca and 6 Mg.", "The crystal lies 45 meV per atom above another structure of this formula, a measured one (COD 2101344) in space group Pnma too but with its atoms arranged differently. That structure has a formation energy of −3.217 eV per atom and 12.1 Å³ per atom, and is listed with 28 atoms in its primitive cell. On its own mesh of k-points, that structure's gap is 5.5 eV in r²SCAN.", "No moments survive from a start with parallel spins.", "The band gap is direct, at Γ."]}, "run_times": {"relaxation_and_ground_state": ["The learned potential PET-MAD, first guess at the structure, which DFT may not use (28 atoms): 14 s on 4 vCPUs (AMD EPYC).", "r²SCAN single point (28 atoms, 36 k-points, spin-polarised): 30 s on 4 vCPUs (AMD EPYC).", "r²SCAN single point (28 atoms, 120 k-points): 14 s on 16 vCPUs (AMD EPYC).", "r²SCAN relaxation (28 atoms, 36 k-points, 4 steps): 10 s on 16 vCPUs (AMD EPYC).", "r²SCAN single point with band energies (28 atoms, 36 k-points, bands at 64 k-points): 17 s on 16 vCPUs (AMD EPYC).", "r²SCAN single point with band energies (28 atoms, 36 k-points, bands at 9 k-points): 17 s on 4 vCPUs (AMD EPYC).", "Together these used 15 vCPU-minutes."]}}